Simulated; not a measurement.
{"material": "amorphous In₅₃Sn₃₈Ge₉ oxide", "family": "amorphous oxide semiconductors", "design": {"base": "In", "second": "Sn", "second_percent": 38, "third": "Ge", "third_percent": 9, "fourth": null, "fourth_percent": 0}, "nominal_atomic_percent": {"Ge": 3.29, "In": 19.38, "O": 63.44, "Sn": 13.89}, "method": "One cell of this glass, which learned potentials quenched from the melt and DFT then relaxed. One cell's values scatter about the glass's. Springs kept the hot anions from pairing. So fast a quench leaves more disorder than a real glass has, and the composition may really crystallise or unmix. VASP then calculated the cells in r²SCAN+rVV10 at one k-point, without spin. A cell counts as relaxed if no force is over 0.15 eV/Å. A learned potential proposes how the ions follow a strain or a field, and directions in which it slides are pinned. That can leave one cell's modulus a fifth too high. The moduli are Voigt's averages, an upper bound. Neighbours are counted within 1.32 times the cation's usual distance to its three nearest anions, and their means are over the cations. The mean bond length averages each kind of bond's median. The formation energy is from the elements' crystals and molecules, whose runs had their own cutoff and k-meshes, with no correction. The electrons' responses are plain r²SCAN's. The spectrum is of independent electrons on a finer mesh, with the empty bands raised by HSE06's shift. Tauc's line is fitted where α is 30,000 to 200,000 per cm, and no gap is given where it ends well below the cells' lowest transitions. The index is at 633 nm, from ε∞ in a finite field, with that spectrum's dispersion.", "check_against_measurements": {"summary": "Against measurements on dense films and bulk glasses of oxides and oxynitrides, this method's mean error, and its root-mean-square error in a change, were: density 1% low and 5% (45 cases); Young's modulus 18% low and 21% (29 cases); index 1% high and 3% (34 cases); dielectric constant κ 3% low and 37% (76 cases); Tauc gap 13% low and 23% (31 cases, and 1 with no value). Over amorphous materials of all sorts, they were 1% high and 2% for 50 bond lengths, and 1% high and 13% for 53 coordination numbers. No formation energy or thermal conductivity was compared.", "properties": {"density": {"bar": "met", "least_change_taken_as_resolved": "12%"}, "Young's modulus": {"bar": "missed, with an error in a change of 21% (23% among films), against a bar of 11% and 64% for predicting no change", "least_change_taken_as_resolved": "26%"}, "refractive index": {"bar": "missed, with an error in a change of 4.1% among films, against a bar of 3.5% and 19% for predicting no change", "least_change_taken_as_resolved": "7%"}, "dielectric constant κ": {"bar": "missed, with an error in a change of 37% (45% among films), against a bar of 15% and 90% for predicting no change", "least_change_taken_as_resolved": "57%"}, "mean bond length": {"bar": "missed, with an error in a change of 2.7% among films, against a bar of 2% and 22% for predicting no change", "least_change_taken_as_resolved": "4%"}, "mean coordination number": {"bar": "missed, with an error in a change of 13% (15% among films), against a bar of 10% and 69% for predicting no change", "least_change_taken_as_resolved": "17%"}}}, "atoms_in_the_cell": {"Ge": 3, "In": 20, "O": 64, "Sn": 14}, "density_g_per_cm3": 6.56, "youngs_modulus_gpa": 118.607, "mean_coordination": 5.595, "mean_bond_length_angstrom": 2.091, "formation_energy_ev_per_atom": -1.773, "bulk_modulus_gpa": 104.117, "shear_modulus_gpa": 45.265, "failures": [], "structure_from_the_learned_potential": {"cubic_cell_side_angstrom": 11.019, "positions_angstrom": {"Ge": [[4.563, 8.295, 4.887], [1.131, 10.917, 5.549], [0.748, 10.801, 0.446]], "In": [[0.356, 1.775, 8.858], [2.161, 7.527, 6.628], [0.71, 4.492, 6.62], [6.343, 5.722, 10.017], [7.367, 6.133, 4.545], [7.212, 9.766, 4.405], [3.712, 0.572, 9.852], [6.914, 0.672, 1.661], [10.563, 5.211, 10.039], [5.202, 5.46, 7.183], [4.21, 1.021, 3.687], [3.269, 7.441, 10.191], [6.756, 2.794, 4.511], [8.926, 0.711, 7.121], [10.147, 4.006, 3.904], [5.268, 9.037, 1.311], [9.138, 8.246, 0.101], [7.837, 4.923, 1.6], [7.192, 2.34, 9.831], [2.12, 8.92, 2.877]], "O": [[10.52, 6.697, 0.443], [4.325, 5.79, 9.24], [4.596, 9.658, 10.451], [9.434, 3.985, 0.414], [2.084, 5.612, 7.608], [5.481, 10.563, 2.679], [0.812, 10.254, 3.932], [5.083, 7.074, 0.471], [1.154, 9.656, 6.739], [5.451, 1.264, 0.021], [9.162, 2.43, 8.531], [6.321, 3.937, 0.275], [0.706, 3.831, 9.012], [8.002, 0.493, 3.489], [1.817, 5.678, 10.545], [5.063, 9.992, 5.195], [9.198, 5.403, 8.456], [10.378, 11.018, 8.401], [8.69, 7.284, 5.865], [6.334, 7.906, 4.549], [7.228, 9.616, 0.523], [8.192, 3.621, 3.204], [8.237, 8.71, 9.246], [5.495, 9.271, 7.952], [6.739, 3.945, 8.591], [4.335, 8.126, 3.004], [2.303, 8.331, 8.636], [10.951, 9.379, 10.683], [9.198, 6.039, 3.473], [0.44, 7.662, 2.839], [6.901, 0.524, 8.702], [8.261, 1.493, 0.382], [10.27, 10.963, 1.551], [0.666, 4.359, 2.126], [7.561, 10.414, 6.333], [3.078, 2.091, 2.219], [4.063, 0.833, 7.8], [7.847, 6.517, 0.232], [2.645, 0.734, 5.196], [7.926, 2.262, 6.147], [9.244, 9.19, 3.916], [4.248, 6.966, 6.065], [10.544, 7.749, 8.35], [1.712, 10.973, 9.715], [2.593, 7.579, 1.176], [3.67, 4.525, 1.453], [6.75, 6.634, 8.123], [10.496, 0.642, 5.532], [2.789, 8.658, 4.88], [6.738, 4.65, 5.851], [2.169, 10.408, 1.38], [3.389, 2.756, 10.237], [3.994, 3.77, 7.574], [10.439, 2.053, 3.034], [6.157, 5.588, 2.864], [5.76, 2.25, 2.664], [2.644, 5.87, 3.258], [3.749, 3.217, 4.628], [1.499, 2.302, 7.129], [0.417, 1.566, 11.003], [1.033, 3.748, 4.698], [0.524, 6.672, 5.648], [9.764, 4.335, 5.994], [5.322, 1.505, 5.564]], "Sn": [[2.392, 3.808, 3.23], [2.739, 4.404, 9.165], [6.529, 9.715, 9.556], [10.013, 0.087, 3.553], [0.573, 9.417, 8.705], [10.237, 7.499, 4.449], [4.601, 2.877, 0.951], [5.67, 10.958, 6.911], [3.397, 2.257, 6.422], [8.313, 3.891, 7.298], [4.362, 6.226, 2.218], [8.673, 7.278, 7.844], [9.965, 2.202, 1.127], [1.136, 6.225, 1.543]]}}, "structure_relaxed_by_dft": {"cubic_cell_side_angstrom": 10.959, "positions_angstrom": {"Ge": [[4.568, 8.184, 4.809], [1.113, 0.091, 5.742], [0.779, 10.759, 0.472]], "In": [[0.313, 1.707, 8.814], [2.195, 7.602, 6.616], [0.505, 4.867, 6.646], [6.304, 5.687, 9.943], [7.316, 6.09, 4.526], [7.161, 9.741, 4.36], [3.68, 0.596, 9.813], [6.885, 0.743, 1.675], [10.484, 5.104, 9.954], [5.128, 5.33, 7.121], [4.152, 1.086, 3.588], [3.479, 7.605, 10.084], [6.753, 2.716, 4.46], [8.83, 0.672, 7.146], [10.071, 3.969, 3.931], [5.27, 9.057, 1.368], [9.105, 8.191, 0.156], [7.85, 4.91, 1.58], [7.176, 2.338, 9.787], [2.082, 8.936, 2.929]], "O": [[10.425, 6.62, 0.465], [4.284, 5.788, 9.162], [4.562, 9.654, 10.448], [9.434, 3.93, 0.412], [2.068, 5.733, 7.612], [5.463, 10.566, 2.726], [0.778, 10.192, 4.096], [5.208, 7.167, 0.407], [1.103, 9.6, 6.754], [5.408, 1.291, 0.044], [9.077, 2.446, 8.513], [6.384, 3.894, 0.229], [0.724, 3.734, 8.616], [7.965, 0.573, 3.513], [1.561, 5.374, 10.524], [5.081, 9.843, 5.217], [9.156, 5.346, 8.375], [10.216, 10.894, 8.486], [8.625, 7.329, 5.81], [6.319, 7.852, 4.307], [7.221, 9.608, 0.579], [8.186, 3.514, 3.108], [8.199, 8.638, 9.23], [5.462, 9.164, 7.998], [6.592, 3.879, 8.472], [4.242, 8.08, 2.934], [2.313, 8.333, 8.632], [10.925, 9.295, 10.702], [9.125, 6.014, 3.421], [0.496, 7.599, 2.813], [6.893, 0.507, 8.666], [8.259, 1.463, 0.379], [10.254, 10.935, 1.589], [0.612, 4.382, 2.302], [7.538, 10.265, 6.324], [3.028, 2.313, 2.191], [4.104, 0.787, 7.785], [7.84, 6.453, 0.179], [2.7, 0.671, 5.041], [7.921, 2.232, 6.095], [9.142, 9.146, 3.752], [4.282, 6.867, 5.992], [10.495, 7.65, 8.326], [1.702, 10.885, 9.718], [2.619, 7.466, 1.054], [3.803, 4.753, 0.904], [6.724, 6.54, 8.019], [10.324, 0.645, 5.573], [2.81, 8.589, 4.872], [6.648, 4.575, 5.764], [2.204, 10.419, 1.459], [3.329, 2.724, 10.136], [3.78, 3.707, 7.497], [10.507, 2.046, 3.087], [6.126, 5.505, 2.808], [5.696, 2.312, 2.618], [2.751, 5.723, 3.157], [3.726, 3.191, 4.673], [1.478, 1.48, 7.021], [0.442, 1.6, 10.958], [0.987, 3.719, 4.947], [0.521, 6.757, 5.593], [9.557, 4.495, 5.908], [5.325, 1.443, 5.526]], "Sn": [[2.277, 3.793, 3.424], [2.688, 4.419, 9.129], [6.528, 9.672, 9.565], [9.985, 0.099, 3.605], [0.545, 9.34, 8.707], [10.152, 7.513, 4.364], [4.56, 2.967, 0.892], [5.656, 10.821, 6.887], [3.377, 2.114, 6.382], [8.202, 3.86, 7.237], [4.39, 6.202, 2.074], [8.612, 7.248, 7.794], [9.934, 2.171, 1.19], [1.14, 6.163, 1.48]]}}, "run_times": ["melt and quench on the learned potential PET-MAD-S 1.6 (with VASP's single points, to correct its pressure), 6 runs (96 to 104 atoms): 2,510 to 5,063 s each on 16 vCPUs (AMD EPYC, Intel Xeon).", "r²SCAN+rVV10 relaxation in VASP, 6 runs (96 to 104 atoms): 765 to 7,343 s each on 16 vCPUs (AMD EPYC).", "r²SCAN response to a field in VASP, 4 runs (96 to 104 atoms): 1,416 to 3,505 s each on 16 vCPUs (AMD EPYC, Intel Xeon).", "r²SCAN+rVV10 force constants in VASP, 4 runs (96 to 104 atoms): 1,649 to 2,568 s each on 16 vCPUs (AMD EPYC).", "r²SCAN+rVV10 elastic constants in VASP, 6 runs (96 to 104 atoms): 2,630 to 4,096 s each on 16 vCPUs (AMD EPYC, Intel Xeon).", "HSE06 levels in VASP, 4 runs (96 to 104 atoms): 340 to 424 s each on 16 vCPUs (AMD EPYC).", "r²SCAN optical spectrum in VASP, 4 runs (96 to 104 atoms): 965 to 1,443 s each on 16 vCPUs (AMD EPYC, Intel Xeon)."]}